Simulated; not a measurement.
{"formula": "Sr3Ga2P4", "space_group": "Pnnm", "property": "electric field gradients and quadrupole couplings", "method": {"name": "r²SCAN+rVV10", "program": "dft", "known_error": "In our tests on 74 crystals, 83 quadrupole couplings of various elements lay typically 10% from the measured ones, and within 25% four times in five, though small ones can be far off."}, "notes": ["The gradients are for atoms at rest. Vzz is the tensor's principal value of largest size. A coupling is the size of eQVzz/h, for the isotope's tabulated quadrupole moment Q (Stone, IAEA, INDC(NDS)-0833, 2021). A site's number counts its element's sites in the structure's order."], "caution": "Some of these results are doubtful; see the notes after them.", "values": {"sites": {"Sr1": {"Vzz_1e21_V_per_m2": -4.38, "asymmetry": 0.08, "isotope": "87Sr", "quadrupole_coupling_size_MHz": 32.3, "highest_NQR_line_MHz": 5.38}, "Sr2": {"Vzz_1e21_V_per_m2": 5.12, "asymmetry": 0.48, "isotope": "87Sr", "quadrupole_coupling_size_MHz": 37.7, "highest_NQR_line_MHz": 6.17}, "Ga": {"Vzz_1e21_V_per_m2": -2.92, "asymmetry": 0.62, "Vzz_axis": "at 40° to its shortest bond (to P)", "isotope": "69Ga", "quadrupole_coupling_size_MHz": 12.1, "highest_NQR_line_MHz": 6.42}, "P1": {"Vzz_1e21_V_per_m2": -8.01, "asymmetry": 0.36}, "P2": {"Vzz_1e21_V_per_m2": 5.8, "asymmetry": 0.99}}}, "structure": {"cell": {"a": 6.853, "b": 15.832, "c": 4.104}, "sites": [["Sr", "2a", 0, 0, 0], ["Sr", "4g", 0.297, 0.2006, 0], ["Ga", "4g", 0.1258, 0.4176, 0], ["P", "4g", 0.219, 0.5634, 0], ["P", "4g", 0.2601, 0.841, 0]], "relaxed_in": "r²SCAN+rVV10", "starting_structure": "a calculated one from the Open Quantum Materials Database"}, "ground_state": {"method": "r²SCAN+rVV10", "program": "dft", "energy_above_hull_meV_per_atom": 25, "magnetic_order": "none"}, "notes_on_the_results": {"notes": ["By Löwdin's projections, Ga's p orbital along the axis of Vzz holds 0.66 electrons, and the two across it 0.60 each on average. These counts move charge from anions to cations, so they compare only between sites with like neighbours, and to about 0.03 electron. In our tests an imbalance of under 0.2 electron followed the gradient poorly.", "Where the asymmetry is near 1, Vzz's sign and axis say little.", "The remaining notes are on the crystal's structure and ground state.", "The crystal lies 25 meV per atom above another structure of this formula, one from the Materials Project in space group C2/c.", "At its size, the gap in r²SCAN+rVV10 is typically 20 to 40% too narrow, by our tests, and can be under half the real one."]}, "run_times": {"this_property": ["r²SCAN+rVV10 single point with electric field gradients (18 atoms, 100 k-points): 11 s on 16 vCPUs (AMD EPYC).", "r²SCAN+rVV10 single point (18 atoms, 100 k-points): 19 s on 16 vCPUs (AMD EPYC).", "Together these used 8.0 vCPU-minutes."]}}